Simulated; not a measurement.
{"formula": "Zr3AgN", "space_group": "Cmcm", "property": "relaxed structure and formation energy", "method": {"name": "r²SCAN", "program": "dft", "known_error": "On compounds other than oxides and halides in our tests, it missed measured formation enthalpies by 0.06 eV per atom and volumes by 1.6% on average. Its competing phases and elements may have used any of our builds. Put on one zero, their energies agreed within 0.13 meV per atom in nine of ten, but about one magnetic run in fifty ended in another state."}, "notes": ["A learned potential took the relaxation's first steps, and DFT finished it. No distortion of lower symmetry was looked for, except any that an order of spins or orbitals brings, so the crystal may be unstable against one.", "The hull is built from a list of measured and predicted phases of these elements, in the same method. Most of those were relaxed by a learned potential and then loosely by DFT, which in a few left the potential's cell as it was.", "In our tests the cohesive energies of 22 transition metals missed by 0.4 eV per atom on average, and a compound carries its elements' errors in proportion.", "The states at the Fermi level are averaged over about 0.1 eV.", "A label such as Zr1 counts that element's sites, in the structure's order.", "The formation energy is relative to ω-Zr (lower in r²SCAN than its usual form), fcc Ag and N₂ molecules.", "Our list of phases has no other structure of this formula, so none was compared."], "structure": {"cell": {"a": 3.342, "b": 11.696, "c": 9.062}, "sites": [["Zr", "4c", 0, 0.0461, 0.25], ["Zr", "8f", 0, 0.3768, 0.0473], ["Ag", "4c", 0, 0.7494, 0.25], ["N", "4a", 0, 0, 0]], "relaxed_in": "r²SCAN", "before_relaxation": {"source": "a calculated one from the Alexandria database", "space_group": "Cmcm", "cell": {"a": 3.349, "b": 11.826, "c": 9.111}, "sites": [["Zr", "4c", 0, 0.0438, 0.25], ["Zr", "8f", 0, 0.3773, 0.0472], ["Ag", "4c", 0, 0.7475, 0.25], ["N", "4a", 0, 0, 0]]}}, "values": {"formation_energy_eV_per_atom": -0.885, "energy_above_hull_meV_per_atom": 0, "cohesive_energy_eV_per_atom": 5.83, "band_gap_eV": 0.0, "states_at_fermi_level_per_eV_per_atom": 0.66, "unenhanced_sommerfeld_coefficient_mJ_per_K2_per_mol_of_atoms": 1.56, "density_g_per_cm3": 7.42, "volume_Å3_per_atom": 17.71, "magnetic_order": "none", "dimensions_of_bonding": 3, "is_polar": false, "nearest_neighbours_Å": {"Zr–N": 2.25, "Zr–Ag": 2.9}, "neighbours": {"Zr1": "2 N at 2.33 Å (153° apart), 3 Ag (2 at 2.91 and 1 at 3.47 Å) and 10 Zr (4 at 3.18, 4 at 3.30 and 2 at 3.34 Å)", "Zr2": "2 N at 2.25 Å (96° apart), 3 Ag (2 at 2.90 and 1 at 3.07 Å) and 10 Zr at 3.01 to 3.67 Å", "Ag": "9 Zr (8 at 2.90 to 3.07 and 1 at 3.47 Å) and 2 Ag at 3.34 Å", "N": "6 Zr (4 at 2.25 and 2 at 2.33 Å) [NZr₆ octahedron, angles 84 to 96°]"}, "lowest_mixture_of_other_formulas": [{"formula": "Zr2N", "space_group": "P4_2/mnm", "share_of_atoms": 0.6, "formation_energy_eV_per_atom": -1.38, "structure_is_from": "the Materials Project"}, {"formula": "ZrAg", "space_group": "P4/nmm", "share_of_atoms": 0.4, "formation_energy_eV_per_atom": -0.123, "structure_is_from": "the Materials Project"}], "energy_above_that_mixture_meV_per_atom": -7}, "notes_on_the_results": {"notes": ["The relaxed crystal is itself among the listed phases, one from Alexandria.", "No lower state came from starting with parallel or opposed spins."]}, "run_times": {"relaxation_and_ground_state": ["The learned potential PET-MAD, first guess at the structure, which DFT may not use (10 atoms): 20 s on 4 vCPUs (AMD EPYC).", "r²SCAN single point, 9 runs (10 atoms): from 11 s (192 k-points, light settings) to 29 s (180 k-points, spin-polarised, light settings) on 4 vCPUs (AMD EPYC), summing to 3.1 min.", "r²SCAN single point, 3 runs (spin-polarised, light settings): from 9 s (10 atoms, 180 k-points) to 19 s (20 atoms, 96 k-points) on 16 vCPUs (AMD EPYC), summing to 46 s.", "r²SCAN relaxation (10 atoms, 288 k-points, 6 steps): 15 s on 16 vCPUs (AMD EPYC).", "r²SCAN single point with band energies (10 atoms, 288 k-points, bands at 242 k-points): 12 s on 16 vCPUs (AMD EPYC).", "Together these used 33 vCPU-minutes."]}}